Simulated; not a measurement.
{"formula": "Ba2CaMgAl2F14", "space_group": "C2/c", "property": "lattice thermal conductivity", "of": {"temperature_K": 600}, "method": {"name": "the phonons' Boltzmann equation with three-phonon, four-phonon and isotope scattering, and wave-like tunnelling between branches, on forces from r²SCAN", "program": "The DFT code, phono3py 4.13 and FourPhonon 1.3, with our own scripts for the force constants", "known_error": "In our test of r²SCAN near 300 K on 7 crystals with such strongly damped phonons, it was typically a factor of 1.4 from the measured value, and mostly too low."}, "notes": ["The conductivity is a mean over directions, for the perfect lattice as it is at 0 K, whether or not that survives to this temperature.", "The force constants were fitted to the forces in 70 randomly displaced supercells, with Born charges found by perturbation theory with r²SCAN.", "The strongest bonds set the cubic forces' share, which says little of a loosely held atom.", "The carriers' medians are weighted by the heat that each mode carries, and that of the free path needn't be the product of the other two. These medians follow whichever modes still carry the heat, so more scattering can raise them.", "Branches are counted from the lowest at each wavevector.", "The phonons' mesh has 126 wavevectors, and a listed mode's share of the heat is that of all its equivalent wavevectors together. The modes nearest Γ also stand for the longer waves that the mesh misses, so their shares, and those of the lowest frequencies, depend on the mesh. The four-phonon rates are sampled at random, so the lifetime and share of a mode that is scattered mostly that way can be far off.", "Tunnelling between branches is in the conductivity, and is left out of the shares of the heat and of the medians.", "The grains' walls are taken to scatter every phonon. The values by axis within one grain have the bulk crystal's tunnelling.", "An element's sites are numbered in the order in which the structure lists them.", "Wavevectors q are in the reciprocal axes of the conventional cell.", "The remaining notes are on the crystal's structure and ground state.", "The gap of a halide in r²SCAN is typically 25 to 35% too narrow, by our tests."], "caution": "Some of these results are doubtful; see the notes after them.", "structure": {"cell": {"a": 13.57, "b": 5.198, "c": 14.58, "beta": 92.08}, "sites": [["Ba", "8f", 0.192, 0.4618, 0.1179], ["Ca", "4e", 0, 0.938, 0.25], ["Mg", "4a", 0, 0, 0], ["Al", "8f", 0.116, 0.4949, 0.3785], ["F", "8f", 0.0072, 0.4403, 0.6592], ["F", "8f", 0.0663, 0.0522, 0.1192], ["F", "8f", 0.0783, 0.3124, 0.4765], ["F", "8f", 0.1124, 0.2114, 0.9492], ["F", "8f", 0.1271, 0.218, 0.3063], ["F", "8f", 0.1587, 0.3017, 0.7847], ["F", "8f", 0.2406, 0.459, 0.422]], "relaxed_in": "r²SCAN", "starting_structure": "a measured one from the Crystallography Open Database"}, "values": {"conductivity_W_per_m_K": 1.1, "conductivity_by_axis_W_per_m_K": {"a": 0.98, "b": 1.2, "c": 1.1}, "isotopically_pure_conductivity_W_per_m_K": 1.1, "conductivity_in_100_nm_grains_W_per_m_K": 1.1, "conductivity_by_axis_within_one_100_nm_grain_W_per_m_K": {"a": 0.93, "b": 1.2, "c": 1.1}, "frequency_below_which_heat_is_carried_in_100_nm_grains_cm-1": {"50%": 54, "90%": 371}, "percent_of_heat_by_the_lowest_three_branches_in_100_nm_grains": 52, "lattice_thermal_diffusivity_mm2_per_s": 0.36, "isochoric_heat_capacity_MJ_per_m3_K": 3.05, "heat_carriers": {"median_free_path_nm": 5.5, "median_speed_km_per_s": 2.3, "median_lifetime_ps": 2.2, "percent_of_heat_capacity_that_carries_half_the_heat": 0.53}, "frequency_below_which_heat_is_carried_cm-1": {"50%": 51, "90%": 352}, "percent_of_heat_by_frequency_cm-1": {"0 to 100": 77, "100 to 200": 8, "200 to 300": 3, "300 to 400": 4, "400 to 500": 2, "500 to 600": 1, "600 to 700": 5}, "percent_of_heat_by_branch": {"1": 24, "2": 22, "3": 9, "4": 5, "5": 9, "6": 1, "7 to 120": 29}, "modes_that_carry_the_most_heat": [{"branch": 3, "at": "q = (1/3, 0, 0)", "equivalent_wavevectors": 2, "frequency_cm-1": 41, "speed_km_per_s": 4.6, "lifetime_ps": 3.9, "percent_of_heat": 4.0}, {"branch": 1, "at": "q = (1/3, 0, 0)", "equivalent_wavevectors": 2, "frequency_cm-1": 21, "speed_km_per_s": 2.6, "lifetime_ps": 12, "percent_of_heat": 3.9}, {"branch": 1, "at": "q = (0, 0, 1/3)", "equivalent_wavevectors": 2, "frequency_cm-1": 20, "speed_km_per_s": 2.6, "lifetime_ps": 12, "percent_of_heat": 3.7}, {"branch": 5, "at": "q = (0, 1/7, 1/3)", "equivalent_wavevectors": 4, "frequency_cm-1": 59, "speed_km_per_s": 3.9, "lifetime_ps": 2.3, "percent_of_heat": 3.1}, {"branch": 2, "at": "q = (0, 0, 1/3)", "equivalent_wavevectors": 2, "frequency_cm-1": 22, "speed_km_per_s": 2.7, "lifetime_ps": 8.2, "percent_of_heat": 2.8}, {"branch": 2, "at": "q = (0, 1/7, 0)", "equivalent_wavevectors": 2, "frequency_cm-1": 27, "speed_km_per_s": 2.9, "lifetime_ps": 5.7, "percent_of_heat": 2.7}, {"branch": 1, "at": "q = (1/3, 1/7, 0)", "equivalent_wavevectors": 4, "frequency_cm-1": 32, "speed_km_per_s": 2.3, "lifetime_ps": 5.7, "percent_of_heat": 2.6}, {"branch": 2, "at": "q = (0, 1/7, 1/3)", "equivalent_wavevectors": 4, "frequency_cm-1": 35, "speed_km_per_s": 2.7, "lifetime_ps": 3.9, "percent_of_heat": 2.5}], "heat_capacity_weighted_anharmonic_linewidth_percent_of_frequency": 7.2, "cubic_forces_at_classical_thermal_displacements_percent_of_harmonic": 23, "four_phonon_percent_of_heat_carrying_phonons_scattering": 17, "tunnelling_percent_of_conductivity": 56}, "ground_state": {"method": "r²SCAN", "program": "dft", "energy_above_hull_meV_per_atom": 0, "magnetic_order": "none"}, "notes_on_the_results": {"notes": ["The conductivity would be 10% higher without four-phonon scattering, and unchanged in the relaxation-time approximation.", "Our own correction for the longest sound waves, which phono3py's mesh samples poorly, gives 8% of the conductivity.", "Tunnelling isn't calculated again for the mean values without four-phonon scattering, with one isotope of each element and in grains, but is held at 0.62 W/(m K).", "By the fitted force constants, the lowest optical mode at Γ is 49 cm⁻¹, moving the atoms mostly along a, with 46% of its kinetic energy on F (11% on F7) and 42% on Ba; and the lowest mode of the waves that double the cell, at q = (0, 0, 1/2), is 29 cm⁻¹, moving the atoms mostly along a, with 46% of its kinetic energy on Ba and 38% on F. Under 40 cm⁻¹ the fit can be off by tens of cm⁻¹, and can hide a weak instability.", "At 600 K its phonons are strongly damped. Heat then also shifts their frequencies, which is left out, and can change the value by a third or more.", "A separate calculation of its harmonic spectrum, by frozen waves, found no imaginary mode at its own wavevectors."]}, "run_times": {"this_property": ["Drawing of randomly displaced supercells: 5 s on 4 vCPUs (Intel Xeon).", "r²SCAN single point, 74 runs: from 12 s (120 atoms, 3 k-points) to 42 s (200 atoms, 3 k-points) on 16 vCPUs (AMD EPYC), summing to 29 min.", "r²SCAN DFPT permittivity and Born charges with their ground state (40 atoms, 24 k-points, further k-points of its own for the field's response): 26 s on 16 vCPUs (AMD EPYC).", "phono3py and FourPhonon, phonon Boltzmann transport with three-phonon scattering and randomly sampled four-phonon processes, after a fit of force constants to given forces (40 atoms, 126 three-phonon q-points): 17 min on 16 vCPUs (AMD EPYC).", "Together these used 13 vCPU-hours."]}}